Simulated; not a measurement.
{"formula": "Dy3NiGaSe7", "space_group": "P6_3", "property": "lattice thermal conductivity", "of": {"temperature_K": 300}, "method": {"name": "the phonons' Boltzmann equation with three-phonon, four-phonon and isotope scattering but none by spins, and wave-like tunnelling between branches, on forces from r²SCAN", "program": "Our DFT code, phono3py 4.13 and FourPhonon 1.3, with our own scripts for the force constants", "known_error": "In our test of r²SCAN near 300 K on 44 crystals that are bonded in three dimensions, it lay typically 13% above single crystals' measured values and 50% above polycrystals', and one in ten was off by a factor of 2. None of those was a metal or a magnet, or held hydrogen."}, "notes": ["The crystal is taken as perfectly ordered, and any mixing of its elements on one kind of site, as in a solid solution, would usually lower the conductivity, and greatly if their masses differ widely.", "The conductivity is a mean over directions, for the perfect lattice as it is at 0 K, whether or not that survives to this temperature.", "The force constants were fitted to the forces in 30 randomly displaced supercells, with Born charges found by perturbation theory in our DFT code with PBEsol+U, on the crystal as relaxed in that, with a U of 6.2 eV on Ni.", "The strongest bonds set the cubic forces' share, which says little of a loosely held atom.", "The carriers' medians are weighted by the heat that each mode carries, and that of the free path needn't be the product of the other two. These medians follow whichever modes still carry the heat, so more scattering can raise them.", "Branches are counted from the lowest at each wavevector.", "The phonons' mesh has 225 wavevectors, and a listed mode's share of the heat is that of all its equivalent wavevectors together. The modes nearest Γ also stand for the longer waves that the mesh misses, so their shares, and those of the lowest frequencies, depend on the mesh.", "Tunnelling between branches is in the conductivity, and is left out of the shares of the heat and of the medians.", "The 4f levels of Dy, which scatter phonons and hold heat in a real crystal, are left out.", "An element's sites are numbered in the order in which the structure lists them.", "The heat capacity and the diffusivity too are the vibrations' alone.", "Wavevectors q are in the reciprocal axes of the conventional cell.", "Our tests of these vibrations against measurement had no crystal with a partly filled 4f shell in the core.", "The remaining notes are on the crystal's structure and ground state.", "Dy is calculated as trivalent, with its 4f electrons held in the core, so their moment and levels are left out. Its PAW file is pslibrary's, regenerated with an added f projector that was set by agreement with VASP.", "r²SCAN can choose the wrong magnetic order, or give one to a crystal that really has none."], "caution": "The crystal's structure or ground state is in some doubt; see the notes after the results.", "structure": {"cell": {"a": 9.965, "c": 6.469}, "sites": [["Dy", "6c", 0.1597, 0.376, 0], ["Ni", "2a", 0, 0, 0.1676], ["Ga", "2b", "1/3", "2/3", 0.5761], ["Se", "2b", "1/3", "2/3", 0.2079], ["Se", "6c", 0.0841, 0.5631, 0.7327], ["Se", "6c", 0.1047, 0.235, 0.404]], "relaxed_in": "r²SCAN", "starting_structure": "a calculated one from the Materials Project"}, "values": {"conductivity_W_per_m_K": 1.0, "conductivity_by_axis_W_per_m_K": {"a": 0.82, "b": 0.82, "c": 1.4}, "isotopically_pure_conductivity_W_per_m_K": 1.0, "conductivity_in_100_nm_grains_W_per_m_K": 0.77, "conductivity_by_axis_within_one_100_nm_grain_W_per_m_K": {"a": 0.67, "b": 0.67, "c": 0.97}, "frequency_below_which_heat_is_carried_in_100_nm_grains_cm-1": {"50%": 34, "90%": 90}, "percent_of_heat_by_the_lowest_three_branches_in_100_nm_grains": 67, "lattice_thermal_diffusivity_mm2_per_s": 0.58, "isochoric_heat_capacity_MJ_per_m3_K": 1.72, "heat_carriers": {"median_free_path_nm": 23, "median_speed_km_per_s": 1.9, "median_lifetime_ps": 12, "percent_of_heat_capacity_that_carries_half_the_heat": 0.41}, "frequency_below_which_heat_is_carried_cm-1": {"50%": 28, "90%": 71}, "percent_of_heat_by_frequency_cm-1": {"0 to 20": 26, "20 to 40": 46, "40 to 60": 12, "60 to 80": 8, "80 to 100": 2, "100 to 120": 2, "over 120": 4}, "percent_of_heat_by_branch": {"1": 26, "2": 24, "3": 25, "4": 5, "5": 1, "6": 1, "7 to 72": 18}, "modes_that_carry_the_most_heat": [{"branch": 3, "at": "q = (0, 0, 1/9)", "equivalent_wavevectors": 2, "frequency_cm-1": 22, "speed_km_per_s": 3.7, "lifetime_ps": 70, "percent_of_heat": 11.5}, {"branch": 1, "at": "q = (1/5, 0, 1/9)", "equivalent_wavevectors": 12, "frequency_cm-1": 19, "speed_km_per_s": 1.9, "lifetime_ps": 29, "percent_of_heat": 7.7}, {"branch": 3, "at": "q = (1/5, 0, 0)", "equivalent_wavevectors": 6, "frequency_cm-1": 27, "speed_km_per_s": 3.0, "lifetime_ps": 13, "percent_of_heat": 5.8}, {"branch": 3, "at": "q = (1/5, 0, 1/9)", "equivalent_wavevectors": 12, "frequency_cm-1": 34, "speed_km_per_s": 2.8, "lifetime_ps": 9.6, "percent_of_heat": 5.7}, {"branch": 2, "at": "q = (1/5, 0, 0)", "equivalent_wavevectors": 6, "frequency_cm-1": 17, "speed_km_per_s": 2.1, "lifetime_ps": 26, "percent_of_heat": 5.2}, {"branch": 2, "at": "q = (1/5, 0, 1/9)", "equivalent_wavevectors": 12, "frequency_cm-1": 20, "speed_km_per_s": 1.9, "lifetime_ps": 16, "percent_of_heat": 4.7}, {"branch": 1, "at": "q = (1/5, 0, 0)", "equivalent_wavevectors": 6, "frequency_cm-1": 16, "speed_km_per_s": 2.0, "lifetime_ps": 24, "percent_of_heat": 4.5}, {"branch": 2, "at": "q = (1/5, 0, 2/9)", "equivalent_wavevectors": 12, "frequency_cm-1": 28, "speed_km_per_s": 1.9, "lifetime_ps": 12, "percent_of_heat": 2.5}], "heat_capacity_weighted_anharmonic_linewidth_percent_of_frequency": 2.2, "cubic_forces_at_classical_thermal_displacements_percent_of_harmonic": 18, "four_phonon_percent_of_heat_carrying_phonons_scattering": 6, "tunnelling_percent_of_conductivity": 18}, "ground_state": {"method": "r²SCAN", "program": "our DFT code", "energy_above_hull_meV_per_atom": 26, "magnetic_order_without_4f_moments": "antiferromagnetic"}, "notes_on_the_results": {"notes": ["The forces are those of the antiferromagnetic state that was calculated, at 0 K. Its spins then have less symmetry than the crystal, so the fit averages the force constants over their domains, and misses the harmonic forces by 0.6%. Heat that the spins carry is left out, and so is their scattering of phonons. That scattering would lower the lattice's part, above all where the spins are disordered. In our test at 300 K, MnF₂, MnO and MnTe, and NiO and Fe₂O₃ with a U, came out at 0.7 to 1.4 times their measured conductivities, but Cr₂O₃ at 3.4 times.", "The conductivity would be 6% higher without four-phonon scattering, and unchanged in the relaxation-time approximation.", "Our own correction for the longest sound waves, which phono3py's mesh samples poorly, gives 15% of the conductivity.", "The grains' walls are taken to scatter every phonon. The conductivity in grains includes 0.18 W/(m K) of tunnelling, which was calculated again with the walls' scattering added to the modes' widths. The values by axis within one grain include tunnelling.", "Tunnelling isn't calculated again for the mean values without four-phonon scattering and with one isotope of each element, but is held at 0.18 W/(m K).", "By the fitted force constants, the lowest optical mode at Γ is 38 cm⁻¹, moving the atoms mostly perpendicular to c, with 74% of its kinetic energy on Dy and 25% on Se (15% on Se2); and the lowest mode of the waves that double the cell, at M, is 31 cm⁻¹, moving the atoms mostly perpendicular to c, with 56% of its kinetic energy on Dy and 38% on Se (23% on Se2). Under 40 cm⁻¹ the fit can be off by tens of cm⁻¹, and can hide a weak instability. A mode can be low because its atoms are heavy, so these shares needn't show which atom is held most loosely.", "A separate calculation of its harmonic spectrum, by frozen waves, found no imaginary mode at its own wavevectors.", "The remaining notes are on the crystal's structure and ground state.", "Without a U, the gap in r²SCAN of a compound with moments on an open d shell can be several times too narrow."]}, "run_times": {"this_property": ["Drawing of randomly displaced supercells: 3 s on 4 vCPUs (AMD EPYC).", "Our DFT code, r²SCAN single point, 32 runs (spin-polarised): from 1.7 min (192 atoms, 1 k-point) to 13 min (240 atoms, 2 k-points) on 16 vCPUs, summing to 3.1 h.", "Our DFT code, r²SCAN single point, 2 runs (240 atoms, 2×2×2 k-mesh, spin-polarised): 18 to 21 min each on 32 vCPUs.", "Our DFT code, PBEsol+U single point, 2 runs (48 atoms, spin-polarised): 89 s (12 k-points) and 20 min (40 k-points) on 16 vCPUs.", "Our DFT code, PBEsol+U relaxation (48 atoms, 12 k-points, spin-polarised, 8 steps): 13 min on 16 vCPUs (AMD EPYC).", "Our DFT code, PBEsol+U single point with band energies (48 atoms, 40 k-points, bands at 45 k-points, spin-polarised): 11 min on 32 vCPUs (AMD EPYC).", "Our DFT code, PBEsol+U single point with band energies (48 atoms, 40 k-points, bands at 20 k-points, spin-polarised): 16 min on 16 vCPUs (AMD EPYC).", "Our DFT code, PBEsol+U DFPT permittivity and Born charges with their ground state (48 atoms, 24 k-points, spin-polarised): 2.7 h on 32 vCPUs (Intel Xeon).", "phono3py and FourPhonon, phonon Boltzmann transport with three-phonon scattering and randomly sampled four-phonon processes, after a fit of force constants to given forces (24 atoms, 225 three-phonon q-points): 2.9 min on 16 vCPUs (AMD EPYC).", "Together these used 177 vCPU-hours."]}}